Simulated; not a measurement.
{"formula": "LiTlMnBr4", "space_group": "I-4", "property": "magnetocrystalline anisotropy and orbital moments", "method": {"name": "r²SCAN with spin–orbit coupling, in the projected form, by second variation", "program": "dft", "known_error": "On insulators with first-row d³ or high-spin d⁵ ions in our tests, it missed the measured anisotropy by up to 0.35 meV per magnetic atom. On eight of those in the DFT code, second variation missed by up to 0.13 meV, which was half of that crystal's measured value, and gave the wrong sign for one with a tiny anisotropy. r²SCAN has no unique form for spins that can tilt. On 60 random magnets with small cells, in the DFT code but with older PAW data and coarser k-meshes, the spin–orbit part in its multicollinear form, which we trust less, differed from the projected form's by a median of 21%, and had the other sign for 6. In the projected form, second variation came within 10% of self-consistent runs for 56 of the 58 of those that had both."}, "notes": ["In the calculated order, spins are opposed in all of the Mn–Mn pairs at 6.60 Å and in none at 7.23 Å. The real crystal's pattern can be another.", "Spin–orbit coupling is added to the collinear state by second variation. In r²SCAN the spin moments within atomic spheres are Mn ±4.41 μB. This calculation leaves out the U, so its moments and gap differ from the ground state's. Without spin–orbit coupling, and on a rough k-mesh, the gap is about 3.1 eV.", "With so heavy an element, second variation can be a third off a self-consistent result.", "None of the insulators with first-row d³ or high-spin d⁵ ions that we set against measurement had a measured anisotropy over 0.3 meV per magnetic atom. Where the calculated one was larger, PBE and r²SCAN have differed by as much as a factor of two or three.", "The anisotropy is for 0 K, and includes the dipolar energy. We haven't tested the orbital moments against measurements.", "The remaining notes are on the crystal's structure and ground state.", "In our tests on five chlorides and bromides, the gap in r²SCAN with a U was up to 1.5 eV too narrow.", "With spin–orbit coupling a gap in r²SCAN+U+rVV10 is usually too narrow, so it needn't be nearer the real one than the gap without.", "r²SCAN+U+rVV10 can choose the wrong magnetic order, or give one to a crystal that really has none."], "caution": "Some of these results are doubtful; see the notes after them.", "structure": {"cell": {"a": 7.233, "c": 8.334}, "sites": [["Li", "2a", 0, 0, 0], ["Tl", "2b", 0, 0, 0.5], ["Mn", "2c", 0, 0.5, 0.25], ["Br", "8g", 0.1904, 0.2227, 0.1586]], "relaxed_in": "r²SCAN+U+rVV10 (U = 1.7 eV on Mn)", "starting_structure": "a calculated one from the Alexandria database"}, "values": {"anisotropy_constant_MJ_per_m3": 0.25, "anisotropy_energy_meV_per_magnetic_atom": 0.35, "easy_axis": "c", "direction_is_clear_of_the_known_error": false, "orbital_moments_μB": {"spins along c": {"Mn": 0.02}, "spins along a": {"Mn": 0.009}}}, "ground_state": {"method": "r²SCAN+U+rVV10", "program": "dft", "energy_above_hull_meV_per_atom": 89, "magnetic_order": "antiferromagnetic"}, "notes_on_the_results": {"notes": ["The easy axis comes out as c. Spins at right angles to it, along a, cost 0.346 meV per magnetic atom more, so K = 0.255 MJ/m³. In our tests on insulators semilocal functionals have missed by as much as this K, so which direction is easiest is in some doubt.", "In meV per magnetic atom, the energy along a less that along c is made of +0.358 from spin–orbit coupling in second variation and −0.012 from the dipolar fields between the atoms (without a sample's shape). Half the change in each element's spin–orbit energy is Li +0.000, Tl −0.008, Mn +0.169, Br +0.191. That splits what two elements cause together equally between them, and would add up to the first part if second order were exact.", "Orbital moments are means over a site's atoms, projected on orthogonalised (Löwdin) atomic orbitals, in second variation, and positive where parallel to the atom's spin.", "The dipolar part is summed over the spin density of the run without spin–orbit coupling. It leaves out each atom's field on itself, taking an atom to be all the points that lie nearest to it. With touching spheres as the atoms, it would be −0.002 meV per magnetic atom, in place of −0.012.", "In its projected form, r²SCAN sees the spin density only along the direction that is being tested, so a tilt of the spins away from that direction has no exchange field.", "The finest k-mesh has 256 points, with a smearing of 0.05 eV. The directions are compared by their free energies at that smearing. The PAW data and the cutoff, of 528 eV, are the defaults of the DFT code."]}, "run_times": {"this_property": ["r²SCAN single point (14 atoms, 32 k-points, spin-polarised): 11 s on 4 vCPUs (Intel Xeon).", "NumPy and SciPy, dipolar sum over the spin density: 8 s on 4 vCPUs (Intel Xeon).", "r²SCAN single point with force-theorem magnetic anisotropy, continued from the converged state, 2 runs (14 atoms, 32 k-points, spin-polarised): 40 s and 1.8 min (256-point k-mesh for the non-self-consistent bands) on 4 vCPUs (Intel Xeon).", "Together these used 11 vCPU-minutes."]}}